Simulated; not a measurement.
{"formula": "PbEuCu2F8", "space_group": "I422", "property": "band gap", "method": {"name": "HSE06, without phonons or spin–orbit coupling", "program": "dft", "known_error": "In our tests HSE06 and r²SCAN disagreed on which magnets are half-metals, as on Co₂MnSi and Co₂FeSi, and we have no test of one spin's gap against measurement."}, "notes": ["HSE06 exaggerates a metal's splitting of the spins, and can make a half-metal of one that really has no such gap, or no moments.", "The calculation keeps the crystal's symmetry, so it could miss a gap that needs orbitals or charges to order, or atoms to pair.", "The remaining notes are on the crystal's structure and ground state.", "r²SCAN can make the volume of a compound of divalent Eu 5% too small. It also binds trivalent Eu too weakly, by about 0.6 eV for each Eu atom beyond its usual error, in our test against measurement.", "r²SCAN can give a metal moments that are too large, or that the real one lacks, and can choose the wrong order."], "caution": "The crystal's structure or ground state is in some doubt; see the notes after the results.", "structure": {"cell": {"a": 5.66, "c": 10.627}, "sites": [["Pb", "2a", 0, 0, 0], ["Eu", "2b", 0, 0, 0.5], ["Cu", "4d", 0, 0.5, 0.25], ["F", "16k", 0.1643, 0.3152, 0.6234]], "relaxed_in": "r²SCAN", "starting_structure": "a guess, made by putting other elements into another crystal's structure, and relaxing or resizing it with learned potentials"}, "values": {"band_gap_eV": 0.0, "gap_of_one_spin_eV": 6.21}, "ground_state": {"method": "r²SCAN", "program": "dft", "energy_above_hull_meV_per_atom": 11, "band_gap_eV": 0.0, "band_gap_with_spin_orbit_eV": 0.0, "magnetic_order": "ferrimagnetic"}, "notes_on_the_results": {"notes": ["The bands touch, cross or nearly do, so any gap is under 0.05 eV.", "The band edges aren't followed once the gap has closed, so how far the bands overlap or have crossed is unknown.", "It is a half-metal in HSE06: the minority spin has a gap of 6.21 eV, with the Fermi level about 4.1 eV above the gap's lower edge.", "In r²SCAN it is a half-metal too.", "The remaining notes are on the crystal's structure and ground state.", "Its Eu has a moment of about 6 μB, which marks it as trivalent, or nearly so. The real trivalent ion has no moment in its ground state, since its orbital moment, which is left out here, cancels its spin. r²SCAN also puts its one empty majority-spin 4f level at or just above the Fermi level, which closes any real gap or makes it far too narrow.", "The ground state's Fermi level lies about 0.1 eV above a gap of about 0.3 eV, with 1 electron between them for every 12 atoms. r²SCAN puts europium's filled 4f states too high, which often closes a gap, and then makes its magnetic order unreliable. In that functional the crystal's electrons nearly fill whole bands, so the real one may well be a semiconductor."]}, "run_times": {"this_property": ["HSE06 single point with band energies, 2 runs (12 atoms, 5×5×5 k-mesh, bands at 7 k-points, spin-polarised): 13 to 23 min each on 16 vCPUs (Intel Xeon).", "PBEsol+U single point, 2 runs (12 atoms, 16 k-points, spin-polarised): 17 to 19 s each on 4 vCPUs (Intel Xeon).", "PBEsol+U search for the lowest filling of the orbitals (12 atoms, 16 k-points, spin-polarised, light settings): 55 s on 4 vCPUs (Intel Xeon).", "Together these used 9.9 vCPU-hours."]}}